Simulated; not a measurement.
{"fragment": "CH3NH", "formula": "CH4N", "face": "Mo₃Si(110)", "about": "Part of a network of reactions for the thermal atomic layer deposition of Mo3Si on itself. The slab was cut from the crystal at rev-vdW-DF2's lattice (a = 4.891 Å), and is 6.7 Å thick, with its lowest 44% of atoms held and Si outermost. In rev-vdW-DF2 it had the lowest surface energy of 15 endings of 5 low-index faces that aren't polar, each in its smallest cell, at chemical potentials midway between those of the film's equilibria with its two neighbouring solids. In rev-vdW-DF2's tests of this slab with Cl, CO and an adatom, a finer k-mesh than the energies' moved an energy of adsorption by up to 0.008 eV (0.5%), a wider cell (where the site was the same) by 0.005 eV (0.3%), and more held layers by 0.05 eV (3.1%), where the percentages are of those energies' mean size.", "method": "Plane-wave PAW DFT. rev-vdW-DF2 made the structures and vibrations, from starts that learned potentials proposed, and r²SCAN+rVV10, optB88-vdW and RPBE are single points on those structures. optB88-vdW is close kin to rev-vdW-DF2, so their agreement shows little, and RPBE has no dispersion, so it binds large fragments too weakly. A star marks what is adsorbed. Each fragment is alone in its cell on a clean face, where a film that grows is crowded and rough. Energies are electronic, with no zero-point energy unless they say so. The slab is Mo48Si24, with its lowest 32 atoms held, in a cell of 1.35 nm² by 22.5 Å, with a dipole correction. Its k-mesh is 2×2 shifted for structures and 3×3 shifted for energies, which are extrapolated from a Gaussian smearing of 0.2 eV. Each energy had a search for lower electronic states. rev-vdW-DF2's also tested for a magnet, and the other methods have spin only where it found one. Free molecules and solids were relaxed in rev-vdW-DF2 too, in cells and meshes of their own, and each method has one cutoff for them and the slab. Atoms count as bonded within 1.22 times the sum of their covalent radii plus 0.1 Å, and hollows of different stacking aren't told apart. Wavenumbers are with the slab held still, so by the reduced mass the stretch of a bond to one of its atoms is too low, by up to about half where that atom is much the lighter.", "search": "The learned potential PET-MAD relaxed 40 starts, which were made by docking it at random sites. It then tried 16 changes to the lowest. Another learned potential relaxed 96 more starts. DFT relaxed 3 of the proposed structures.", "known_errors": ["Against 9 binding energies of H, O and small molecules on Ru, Rh and Ir, derived from measurements, the mean absolute error was 0.33 eV (29% of the mean size) in rev-vdW-DF2, 0.49 (43%) in r²SCAN+rVV10, 0.33 (29%) in optB88-vdW and 0.29 (25%) in RPBE. In rev-vdW-DF2, all of them were too strong. RPBE's error is mostly that of NH₃ and two alkanes, which it binds too weakly or not at all. In rev-vdW-DF2, 7 differences between them of over 0.2 eV (0.61 on average) were 25% off, and 100% had the right sign. So rev-vdW-DF2 missed our pass mark (0.2 eV and 25%, with differences under 50% off and 85% right in sign). Trends between faces are barely tested. No measured case had a halogen, a precursor or a large ligand, or was on Mo or a compound.", "A random 75 early fragments were searched again, about three times as hard and from another seed. In rev-vdW-DF2 that found a state over 0.1 eV lower (3% of a mean formation energy) in 6 of them, by at most 0.8 eV. The larger ones among them had had about 50 to 65 starts on PET-MAD, where later ones have 112."], "first_starts_that_became_something_else_on_PET-MAD": {"CH2NH* + H*": 1}, "formation_energy_eV": {"reaction": "CH4(g) + NH3(g) → CH3NH* + 1.5 H2(g)", "rev-vdW-DF2": -0.03, "r²SCAN+rVV10": 0.06, "optB88-vdW": -0.06, "RPBE": 0.75, "range": "0.81 eV, 360% of their mean size (0.12 eV without RPBE)", "signs": "differ"}, "in_rev-vdW-DF2": {"bonded": "N to 1 Mo and 1 Si", "bonds_to_the_slab_Å": {"N5–Si(s)": [1.83], "N5–Mo(s)": [2.31]}, "own_bonds_Å": {"C1–H2": 1.1, "C1–H3": 1.1, "C1–H4": 1.1, "C1–N5": 1.48, "N5–H6": 1.03}, "bader_charge_e": -0.68, "bader_charges_e": {"C1": 0.32, "H2": 0.01, "H3": 0.02, "H4": 0.02, "N5": -1.4, "H6": 0.37}, "work_function_eV": {"clean": 4.7, "with_it": 4.32}, "d_band_centre_of_the_bonded_atoms_when_clean_eV": -0.28, "largest_move_of_a_slab_atom_Å": 0.09, "wavenumbers_cm-1": "102 131 188 282 308 493 781 1013 1039 1101 1311 1391 1431 1443 2924 2994 3008 3340", "poses_and_their_eV_above_it_on_the_structures_mesh": [["N to 1 Mo and 1 Si", 0.0], ["N to 1 Mo and 1 Si", 0.06]], "structure_Å": "C1 0.00 0.00 2.55; H2 0.80 0.03 3.30; H3 -0.22 -1.05 2.30; H4 -0.91 0.46 2.96; N5 0.41 0.70 1.32; H6 0.68 1.67 1.53; Mo(s) -0.92 0.85 -0.57; Si(s) 1.50 -0.05 0.05"}, "run_times": ["a search for a fragment's poses with the learned potential PET-MAD (78 atoms): 229 s on 16 vCPUs (AMD EPYC).", "relaxations with a learned potential, and not DFT (78 atoms): 6 s on one shared H100.", "rev-vdW-DF2 relaxation of a slab, 4 runs (72 to 78 atoms): 31 to 449 s each on 16 vCPUs (AMD EPYC, Intel Xeon).", "rev-vdW-DF2 single point on a slab, with a search for lower electronic states, 3 runs (72 to 78 atoms): 19 to 292 s each on 16 vCPUs (AMD EPYC).", "r²SCAN+rVV10 single point on a slab, with a search for lower electronic states, 2 runs (72 to 78 atoms): 95 to 161 s each on 16 vCPUs (AMD EPYC).", "optB88-vdW single point on a slab, with a search for lower electronic states, 2 runs (72 to 78 atoms): 30 to 45 s each on 16 vCPUs (AMD EPYC).", "RPBE single point on a slab, with a search for lower electronic states, 2 runs (72 to 78 atoms): 39 to 43 s each on 16 vCPUs (AMD EPYC, Intel Xeon).", "rev-vdW-DF2 force constants of an adsorbate by finite differences in the DFT code (78 atoms): 470 s on 16 vCPUs (AMD EPYC)."]}